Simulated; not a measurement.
{"step": "PF2* → PF* + F*", "face": "CoSi₂(110)", "about": "Part of a network of reactions for the thermal atomic layer deposition of CoSi2 on itself. The slab was cut from the crystal at rev-vdW-DF2's lattice (a = 5.349 Å), and is 7.6 Å thick, with its lowest 60% of atoms held and Co and Si outermost. In rev-vdW-DF2 its surface energy is 16% above that of the lowest face that was tried, (111), at chemical potentials midway between those of the film's equilibria with its two neighbouring solids. In rev-vdW-DF2's tests of this slab with Cl, CO and an adatom, a finer k-mesh than the energies' moved an energy of adsorption by up to 0.03 eV (1.8%), a wider cell (where the site was the same) by 0.02 eV (1.3%), and more held layers by 0.03 eV (1.8%), where the percentages are of those energies' mean size.", "method": "Plane-wave PAW DFT in our DFT code. rev-vdW-DF2 made the structures and vibrations, from starts that learned potentials proposed, and r²SCAN+rVV10, optB88-vdW and RPBE are single points on those structures. optB88-vdW is close kin to rev-vdW-DF2, so their agreement shows little, and RPBE has no dispersion, so it binds large fragments too weakly. A star marks what is adsorbed. Each fragment is alone in its cell on a clean face, where a film that grows is crowded and rough. Energies are electronic, with no zero-point energy unless they say so. The slab is Co30Si60, with its lowest 54 atoms held, in a cell of 1.21 nm² by 25 Å, with a dipole correction. Its k-mesh is 2×2 shifted for structures and 3×3 shifted for energies, which are extrapolated from a Gaussian smearing of 0.2 eV. Each energy had a search for lower electronic states. rev-vdW-DF2's also tested for a magnet, and the other methods have spin only where it found one. Wavenumbers are with the slab held still, so by the reduced mass the stretch of a bond to one of its atoms is too low, by up to about half where that atom is much the lighter. Reactants and products are each at their lowest found, and apart, from runs that aren't among those timed here. Atoms count as bonded within 1.22 times the sum of their covalent radii plus 0.1 Å, and hollows of different stacking aren't told apart.", "search": "The learned potential PET-MAD began 18 scans and 40 guesses with the bonds half made, and refined the lowest, which it also tried at 24 other places. Another learned potential climbed from 32 copies of the lowest tops. DFT tried 4 of the lowest paths, and a lower one may exist. Moves between sites and conformers are taken to be faster than the step. One calculator jumped between all these structures, which is the likely cause of any warning on its trajectory's energy.", "known_errors": ["Against 15 barriers of small molecules on Ru, Rh, Ir and NiAl, derived from measurements (three are those of functionals that match molecular beams, one of them RPBE), the mean absolute error was 0.41 eV (46% of the mean size) in rev-vdW-DF2, 0.50 (55%) in r²SCAN+rVV10, 0.35 (39%) in optB88-vdW and 0.16 (18%) in RPBE. On average rev-vdW-DF2 put the 7 from the gas 0.56 eV (77%) too low, the 5 splittings on the surface 0.29 eV (31%) too low and the 3 recombinations 0.28 eV (22%) too high. In rev-vdW-DF2, 29 differences between them of over 0.2 eV (0.87 on average) were 58% off, and 86% had the right sign. So rev-vdW-DF2 missed our pass mark (0.2 eV and 25%, with differences under 50% off and 85% right in sign). RPBE met it. Trends between faces are barely tested. No measured case had a halogen, a precursor or a large ligand, or was on Mo or a silicide.", "A random 162 steps were searched again on PET-MAD alone, about three times as hard and from another seed. In rev-vdW-DF2 its top was over 0.1 eV lower (about 14% of a typical barrier) in 24, and that much higher in 11. Only 10 of the lower ones were converged saddles that lead to the products, and those were at most 0.5 eV lower.", "As a test of the program alone, VASP made r²SCAN+rVV10 single points on the same structures for 1099 steps of smaller fragments without spin. Its barriers differed from our DFT code's by a mean 0.004 eV (0.6% of their mean size), and by at most 0.03."], "outcome": "The top is a saddle that was converged on DFT's forces, with a negative curvature along its mode. DFT relaxations from its two sides gave the structures before and after it. Those could stop at 0.05 eV/Å, so either may be a shelf and no true minimum.", "top_above_the_reactants_eV": {"rev-vdW-DF2": 0.6, "r²SCAN+rVV10": 0.73, "optB88-vdW": 0.59, "RPBE": 0.69, "range": "0.14 eV, 21% of their mean size (0.14 eV without RPBE)"}, "reaction_energy_eV": {"rev-vdW-DF2": -0.56, "r²SCAN+rVV10": -0.54, "optB88-vdW": -0.57, "RPBE": -0.52, "range": "0.05 eV, 9% of their mean size (0.03 eV without RPBE)", "signs": "agree"}, "rates": {"about": "By transition-state theory, at kT/h over the highest in free energy of the top and the two sides, with no tunnelling, diffusion or count of equivalent paths. Where two fragments meet, a constant is per site, and is to be multiplied by both coverages. The adsorbate's atoms vibrate harmonically on a rigid slab, with imaginary modes and those under 50 cm⁻¹ raised to that, which understates the entropy of what is loosely bound.", "°C": [200, 300, 400], "forward": {"rev-vdW-DF2_zero_point_change_to_the_top_eV": -0.05, "rev-vdW-DF2_prefactor_over_the_top_at_300_°C_per_s": "1.4e+13", "log10_rate_constant_per_s": {"rev-vdW-DF2": [7.2, 8.3, 9.0], "r²SCAN+rVV10": [5.8, 7.1, 8.1], "optB88-vdW": [7.4, 8.4, 9.2], "RPBE": [6.3, 7.5, 8.4], "range": [1.6, 1.3, 1.1], "range_without_RPBE": [1.6, 1.3, 1.1]}}, "backward": {"rev-vdW-DF2_zero_point_change_to_the_top_eV": -0.01, "rev-vdW-DF2_prefactor_over_the_top_at_300_°C_per_s": "3.2e+12", "log10_rate_constant_per_s": {"rev-vdW-DF2": [0.2, 2.3, 3.9], "r²SCAN+rVV10": [-1.0, 1.4, 3.1], "optB88-vdW": [0.2, 2.4, 3.9], "RPBE": [-0.2, 2.0, 3.6], "range": [1.2, 1.0, 0.8], "range_without_RPBE": [1.2, 1.0, 0.8]}}}, "in_rev-vdW-DF2": {"apart": {"PF2*": "P to 1 Co and 1 Si", "F*": "F to 1 Si", "PF*": "P to 1 Co and 2 Si"}, "along_the_path": {"before": {"eV_against_the_top_on_the_structures_mesh": -0.23, "parting_F1–P2_Å": 1.62, "bonded": "P to 1 Co"}, "top": {"eV_against_the_top_on_the_structures_mesh": 0.0, "parting_F1–P2_Å": 1.8, "bonded": "F to 1 Si; P to 1 Co and 1 Si"}, "after": {"eV_against_the_top_on_the_structures_mesh": -1.13, "parting_F1–P2_Å": 4.08, "bonded": "F to 1 Si; P to 1 Co and 2 Si"}}, "at_the_top": {"bonds_to_the_slab_Å": {"F1–Si(s)": [2.1], "P2–Co(s)": [2.15], "P2–Si(s)": [2.79]}, "own_bonds_Å": {"F1–P2": 1.8, "P2–F3": 1.63}, "bader_charge_e": -0.39, "bader_charges_e": {"F1": -0.79, "P2": 1.21, "F3": -0.8}, "work_function_eV": {"clean": 5.09, "with_it": 5.17}, "d_band_centre_of_the_bonded_atoms_when_clean_eV": -1.17, "largest_move_of_a_slab_atom_Å": 0.19, "wavenumbers_cm-1": "108i 54 71 139 179 290 310 441 699", "structure_Å": "F1 0.00 0.00 1.95; P2 1.40 -1.12 2.10; F3 0.40 -2.37 2.43; Si(s) 0.44 0.33 -0.08; Co(s) 2.19 -1.13 0.10"}}, "run_times": ["a search for a fragment's poses with the learned potential PET-MAD (93 atoms): 478 s on 16 vCPUs (Intel Xeon).", "a search for a step's saddles with the learned potential PET-MAD (93 atoms): 1,045 s on 16 vCPUs (Intel Xeon).", "rev-vdW-DF2 search for a saddle and its ends in our DFT code, with the learned potential PET-MAD choosing the steps, 2 runs (93 atoms): 584 to 2,096 s each on 16 vCPUs (AMD EPYC, Intel Xeon).", "rev-vdW-DF2 relaxation of a slab in our DFT code (90 atoms): 25 s on 16 vCPUs (AMD EPYC).", "rev-vdW-DF2 single point on a slab in our DFT code, with a search for lower electronic states, 3 runs (90 to 93 atoms): 59 to 470 s each on 16 vCPUs (AMD EPYC, Intel Xeon).", "r²SCAN+rVV10 single point on a slab in our DFT code, with a search for lower electronic states, 2 runs (90 to 93 atoms): 132 to 140 s each on 16 vCPUs (AMD EPYC).", "optB88-vdW single point on a slab in our DFT code, with a search for lower electronic states, 2 runs (90 to 93 atoms): 40 to 154 s each on 16 vCPUs (AMD EPYC, Intel Xeon).", "RPBE single point on a slab in our DFT code, with a search for lower electronic states, 2 runs (90 to 93 atoms): 38 to 153 s each on 16 vCPUs (AMD EPYC, Intel Xeon).", "searches for saddles and their ends with a learned potential, and not DFT (93 atoms): 26 s on one shared H100.", "rev-vdW-DF2 force constants of an adsorbate by finite differences in our DFT code (93 atoms): 293 s on 16 vCPUs (AMD EPYC)."]}